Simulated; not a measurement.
{"material": "amorphous Si₀.₅Zr₀.₅O₁.₄₅N₀.₃₆ on InAs", "family": "amorphous insulators on silicon, germanium and other cubic channels", "design": {"channel": "InAs", "host": "Zr", "guest": "Si", "share": 0.5, "nitrogen": 0.2}, "what": "one cell of amorphous Si₀.₅Zr₀.₅O₁.₄₅N₀.₃₆", "formula": "Zr19N14O55Si19", "method": "Quenched from the melt with the learned potential PET-MAD, which also gave the vibrations, and relaxed with its cell in r²SCAN (our DFT code). The gap with vibrations is from one snapshot, so its difference from the gap at rest is noisy. A gap is at Γ. It passes over one filled level for every 20 anions, and up to as many empty ones that are spread over fewer than ten atoms. The optical permittivity is from r²SCAN in VASP.", "check_against_measurements": {"summary": "This method failed its check, against internal photoemission from one group on 12 channels and photoemission from seven groups on silicon. Between channels, a change in the insulator's conduction edge over the channel's valence edge was 0.68 eV off (root mean square), where 0.5 was allowed and predicting no change gives 0.70. A change of insulator was 0.69 eV off for electrons, against 0.64, and 0.87 for holes, against 0.92. Without silica, both were about twice as far off as predicting no change. Against internal photoemission, the conduction edges of insulators other than silica lay 0.5 eV too low on silicon, on average, and 0.5 eV too high on germanium. Barriers for holes were 0.7 eV too high on average, and Al₂O₃'s and HfO₂'s on silicon 0.9 to 2.3 eV too high. Nine of the alloy channels weren't compared, SiGe among them. The channel's gap, which the barrier for electrons subtracts, is unchecked, as are the density, the permittivity and the bonds.", "properties": {}}, "caveats": ["By our own rule, a cell is partly crystallised if its cations' strongest Bragg peak is over half a perfect crystal's. Glassy ones have 0.15 to 0.4 of it, and some lie between.", "The hybrid's gaps of these glasses can miss those of real films by about 2 eV either way. Silica's is 9.9 eV against a measured 8.9 (Afanas'ev and Stesmans, 2000)."], "quench_ps": 14.4, "partly_crystallised": false, "density_g_cm3": 3.771, "optical_permittivity_zz": 3.581, "gap_ev": {"r2scan": 3.925, "hse06": 4.872, "dielectric_dependent_pbe0": 5.898, "dielectric_dependent_pbe0_with_vibrations": 6.087}, "cations": {"Si": {"anions_around": 4.0, "median_bond_angstrom": 1.652}, "Zr": {"anions_around": 5.895, "median_bond_angstrom": 2.14}}, "largest_force_left_ev_angstrom": 0.056, "structure_from_learned_potential": {"lattice_angstrom": [[11.386, 0.0, 0.0], [0.0, 11.386, 0.0], [0.0, 0.0, 11.386]], "sites_fractional": [["Zr", 0.6267, 0.1445, 0.8825], ["Si", 0.6986, 0.8368, 0.5406], ["Zr", 0.0899, 0.877, 0.1392], ["O", 0.7712, 0.825, 0.6637], ["Si", 0.0528, 0.1708, 0.0291], ["O", 0.9999, 0.3069, 0.6541], ["Si", 0.4727, 0.2015, 0.431], ["Zr", 0.4598, 0.5301, 0.7603], ["O", 0.2128, 0.9337, 0.9946], ["N", 0.246, 0.3735, 0.2035], ["O", 0.8727, 0.4697, 0.5393], ["Zr", 0.5647, 0.6283, 0.0671], ["O", 0.4727, 0.7783, 0.0337], ["O", 0.2264, 0.9829, 0.4615], ["O", 0.9052, 0.5225, 0.985], ["O", 0.4752, 0.004, 0.9356], ["O", 0.7659, 0.3345, 0.0721], ["N", 0.0226, 0.7032, 0.1723], ["Si", 0.3388, 0.6442, 0.4383], ["Zr", 0.1826, 0.5959, 0.1795], ["Si", 0.4334, 0.2402, 0.6875], ["Si", 0.6002, 0.0559, 0.614], ["O", 0.7753, 0.2654, 0.5047], ["O", 0.171, 0.5583, 0.0113], ["Zr", 0.3538, 0.0331, 0.0503], ["N", 0.3381, 0.3889, 0.9812], ["O", 0.0155, 0.8496, 0.5337], ["Si", 0.2604, 0.0538, 0.3407], ["Zr", 0.8755, 0.3474, 0.9332], ["O", 0.8606, 0.4344, 0.7767], ["O", 0.2925, 0.644, 0.5708], ["Zr", 0.7223, 0.7624, 0.2991], ["N", 0.5309, 0.1316, 0.717], ["N", 0.7051, 0.7273, 0.0087], ["O", 0.1598, 0.1794, 0.5926], ["O", 0.0442, 0.3271, 0.4368], ["Zr", 0.0769, 0.3187, 0.2672], ["O", 0.9119, 0.7108, 0.382], ["Zr", 0.6732, 0.3187, 0.2106], ["Zr", 0.1693, 0.6558, 0.6921], ["O", 0.7692, 0.2269, 0.8573], ["O", 0.5818, 0.9182, 0.5746], ["O", 0.0235, 0.0394, 0.0651], ["N", 0.144, 0.1426, 0.3021], ["Zr", 0.7826, 0.1135, 0.4215], ["Zr", 0.117, 0.9805, 0.5979], ["O", 0.7682, 0.408, 0.3283], ["O", 0.586, 0.1242, 0.4855], ["N", 0.6603, 0.7134, 0.4671], ["O", 0.1433, 0.0543, 0.7717], ["Si", 0.2902, 0.2891, 0.0841], ["O", 0.2805, 0.9662, 0.224], ["O", 0.6993, 0.9562, 0.8432], ["O", 0.6492, 0.4702, 0.5133], ["O", 0.039, 0.5464, 0.6693], ["O", 0.3178, 0.233, 0.7683], ["O", 0.7109, 0.9065, 0.1892], ["N", 0.5296, 0.5242, 0.9201], ["O", 0.1365, 0.3919, 0.8523], ["O", 0.4025, 0.2427, 0.5472], ["Si", 0.946, 0.6246, 0.2698], ["O", 0.024, 0.505, 0.2741], ["O", 0.284, 0.5621, 0.81], ["Si", 0.7947, 0.9478, 0.7352], ["Zr", 0.1454, 0.2315, 0.7689], ["Si", 0.6379, 0.0327, 0.1839], ["N", 0.7895, 0.9028, 0.4322], ["O", 0.3915, 0.1952, 0.1161], ["O", 0.8122, 0.6255, 0.2101], ["O", 0.5684, 0.7144, 0.2384], ["O", 0.9084, 0.1577, 0.2956], ["O", 0.1996, 0.1892, 0.0215], ["Si", 0.937, 0.8532, 0.4175], ["Zr", 0.4015, 0.8001, 0.214], ["Si", 0.2307, 0.4732, 0.9164], ["Zr", 0.6172, 0.8869, 0.9966], ["O", 0.4838, 0.3731, 0.7089], ["N", 0.534, 0.4308, 0.14], ["O", 0.4643, 0.5657, 0.4322], ["O", 0.5034, 0.9667, 0.1675], ["N", 0.9807, 0.0923, 0.4949], ["N", 0.0056, 0.9276, 0.3045], ["O", 0.9908, 0.816, 0.9833], ["O", 0.5057, 0.3161, 0.3515], ["O", 0.3662, 0.7703, 0.3834], ["Si", 0.0161, 0.0738, 0.3424], ["Si", 0.4901, 0.4003, 0.9954], ["Si", 0.9393, 0.4445, 0.6629], ["Zr", 0.0809, 0.9152, 0.8637], ["N", 0.1453, 0.8212, 0.7294], ["O", 0.3829, 0.606, 0.174], ["O", 0.3872, 0.1159, 0.3587], ["O", 0.6671, 0.064, 0.0464], ["N", 0.6695, 0.1422, 0.2729], ["O", 0.9286, 0.9628, 0.7703], ["Si", 0.7676, 0.403, 0.471], ["Si", 0.0385, 0.2278, 0.5348], ["O", 0.2583, 0.5608, 0.3547], ["O", 0.005, 0.2074, 0.8991], ["Si", 0.5854, 0.5961, 0.5146], ["O", 0.7454, 0.0529, 0.64], ["Zr", 0.8817, 0.6779, 0.0334], ["Zr", 0.4059, 0.452, 0.2726], ["O", 0.2339, 0.7651, 0.163], ["O", 0.5429, 0.2787, 0.9488], ["O", 0.0057, 0.2824, 0.1051], ["O", 0.5407, 0.6274, 0.6455]]}, "structure_after_r2scan": {"lattice_angstrom": [[11.277, 0.079, -0.057], [0.079, 11.212, 0.04], [-0.057, 0.04, 11.645]], "sites_fractional": [["Zr", 0.6274, 0.1426, 0.882], ["Si", 0.7005, 0.8336, 0.5428], ["Zr", 0.0856, 0.8794, 0.1372], ["O", 0.7722, 0.819, 0.6651], ["Si", 0.0533, 0.1729, 0.0302], ["O", 0.9982, 0.3062, 0.6499], ["Si", 0.475, 0.2029, 0.4344], ["Zr", 0.4655, 0.5307, 0.7671], ["O", 0.2099, 0.9385, 0.9967], ["N", 0.2415, 0.3774, 0.2023], ["O", 0.8663, 0.4711, 0.5422], ["Zr", 0.5636, 0.6254, 0.0704], ["O", 0.4676, 0.7767, 0.0345], ["O", 0.231, 0.9797, 0.4599], ["O", 0.9079, 0.5277, 0.9806], ["O", 0.4699, 0.0105, 0.936], ["O", 0.7675, 0.3455, 0.0746], ["N", 0.0183, 0.7043, 0.1693], ["Si", 0.3328, 0.6466, 0.4338], ["Zr", 0.1807, 0.5936, 0.1729], ["Si", 0.4332, 0.2419, 0.6853], ["Si", 0.6043, 0.0568, 0.614], ["O", 0.779, 0.262, 0.5007], ["O", 0.1716, 0.564, 0.0059], ["Zr", 0.3519, 0.0375, 0.0537], ["N", 0.3358, 0.3875, 0.9824], ["O", 0.0216, 0.8454, 0.5297], ["Si", 0.2665, 0.0514, 0.342], ["Zr", 0.8776, 0.3509, 0.9358], ["O", 0.8594, 0.4318, 0.7771], ["O", 0.2808, 0.6496, 0.5609], ["Zr", 0.721, 0.7582, 0.3048], ["N", 0.5331, 0.1317, 0.7152], ["N", 0.7002, 0.7269, 0.0081], ["O", 0.161, 0.1776, 0.592], ["O", 0.049, 0.3311, 0.4365], ["Zr", 0.0691, 0.3164, 0.2678], ["O", 0.9126, 0.7096, 0.3768], ["Zr", 0.6767, 0.322, 0.2096], ["Zr", 0.1683, 0.653, 0.6877], ["O", 0.7696, 0.2282, 0.8656], ["O", 0.5833, 0.9182, 0.5756], ["O", 0.0193, 0.0452, 0.0771], ["N", 0.15, 0.1428, 0.3033], ["Zr", 0.785, 0.111, 0.4151], ["Zr", 0.1234, 0.9776, 0.5948], ["O", 0.7631, 0.4143, 0.3324], ["O", 0.592, 0.1262, 0.4867], ["N", 0.6597, 0.71, 0.4703], ["O", 0.1439, 0.0526, 0.7669], ["Si", 0.2889, 0.2921, 0.0885], ["O", 0.2875, 0.9676, 0.2253], ["O", 0.6947, 0.9525, 0.84], ["O", 0.6422, 0.4641, 0.5177], ["O", 0.0343, 0.5463, 0.6704], ["O", 0.3154, 0.2373, 0.7622], ["O", 0.7213, 0.904, 0.2023], ["N", 0.5329, 0.5212, 0.9254], ["O", 0.1319, 0.3916, 0.854], ["O", 0.4039, 0.2458, 0.5471], ["Si", 0.9433, 0.6247, 0.2649], ["O", 0.0228, 0.5033, 0.2692], ["O", 0.2851, 0.5582, 0.8068], ["Si", 0.7932, 0.9426, 0.7367], ["Zr", 0.1418, 0.2314, 0.7657], ["Si", 0.6457, 0.0282, 0.1803], ["N", 0.7909, 0.9019, 0.4382], ["O", 0.3927, 0.1974, 0.1234], ["O", 0.8087, 0.6251, 0.207], ["O", 0.5678, 0.7117, 0.2386], ["O", 0.9183, 0.1719, 0.296], ["O", 0.2013, 0.1877, 0.0282], ["Si", 0.9393, 0.8526, 0.4168], ["Zr", 0.4001, 0.7995, 0.2129], ["Si", 0.2288, 0.4736, 0.9146], ["Zr", 0.6087, 0.8854, 0.9898], ["O", 0.4873, 0.3734, 0.7121], ["N", 0.5304, 0.428, 0.1418], ["O", 0.4595, 0.5662, 0.4349], ["O", 0.5098, 0.964, 0.1613], ["N", 0.9837, 0.0922, 0.4903], ["N", 0.0038, 0.9293, 0.3054], ["O", 0.9917, 0.8205, 0.9831], ["O", 0.5065, 0.3166, 0.354], ["O", 0.3639, 0.7725, 0.3778], ["Si", 0.0214, 0.0755, 0.3423], ["Si", 0.4888, 0.3975, 0.9995], ["Si", 0.934, 0.4445, 0.6635], ["Zr", 0.0847, 0.9134, 0.8607], ["N", 0.1493, 0.8207, 0.7285], ["O", 0.3815, 0.6052, 0.1739], ["O", 0.3938, 0.1127, 0.3634], ["O", 0.6746, 0.0541, 0.0441], ["N", 0.6753, 0.1405, 0.2677], ["O", 0.9272, 0.9562, 0.7751], ["Si", 0.7636, 0.4024, 0.4718], ["Si", 0.0399, 0.2293, 0.5319], ["O", 0.2553, 0.5625, 0.3492], ["O", 0.0083, 0.2029, 0.8999], ["Si", 0.5799, 0.5945, 0.5184], ["O", 0.7489, 0.0514, 0.6443], ["Zr", 0.88, 0.6836, 0.0312], ["Zr", 0.4032, 0.451, 0.2749], ["O", 0.2307, 0.7664, 0.1615], ["O", 0.5426, 0.273, 0.956], ["O", 0.0056, 0.2898, 0.0988], ["O", 0.5356, 0.6285, 0.646]]}, "run_times": ["r²SCAN and HSE06 on the channel's crystal in our DFT code (8 atoms): 52 s on 16 vCPUs (AMD EPYC).", "melt, quench and vibrations of the glass with PET-MAD, 6 runs (107 atoms): 1,983 to 2,077 s each on 4 vCPUs (AMD EPYC).", "r²SCAN relaxation of the glass in our DFT code, 6 runs (107 atoms): 164 to 730 s each on 16 vCPUs (AMD EPYC, Intel Xeon).", "levels of the glass in our DFT code, once with HSE06 and twice with dielectric-dependent PBE0, 6 runs (107 atoms): 337 to 569 s each on 16 vCPUs (Intel Xeon).", "melt and quench of the insulator on the channel with PET-MAD, 10 runs (268 atoms): 1,039 to 1,784 s each on 16 vCPUs (AMD EPYC).", "r²SCAN relaxation of the stack in our DFT code, 10 runs (268 atoms): 367 to 1,084 s each on 16 vCPUs (AMD EPYC, Intel Xeon)."]}